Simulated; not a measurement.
{"formula": "Cr(SeO3)2", "space_group": "P2_1/c", "property": "relaxed structure and formation energy", "method": {"name": "r²SCAN+U (U = 1 eV on Cr)", "program": "dft", "known_error": "On oxides and halides with a U in our tests, it missed measured formation enthalpies by 0.03 eV per atom and volumes by 1% on average. Its competing phases and elements may have used any of our builds. Put on one zero, their energies agreed within 0.13 meV per atom in nine of ten, but about one magnetic run in fifty ended in another state."}, "notes": ["A learned potential took the relaxation's first steps, and DFT finished it. No distortion of lower symmetry was looked for, except any that an order of spins or orbitals brings, so the crystal may be unstable against one.", "The hull is built from a list of measured and predicted phases of these elements, in the same method. Most of those were relaxed by a learned potential and then loosely by DFT, which in a few left the potential's cell as it was.", "The energies of the metals with a U, and of O₂, F₂ and Cl₂, each have a shift that is fitted to measured formation enthalpies.", "A label such as O1 counts that element's sites, in the structure's order.", "The formation energy is relative to Cr's fitted energy, trigonal Se and O₂'s fitted energy.", "Our list of phases has no other structure of this formula, so none was compared.", "r²SCAN+U can choose the wrong magnetic order, or give one to a crystal that really has none."], "caution": "Some of these results are doubtful; see the notes after them.", "values": {"formation_energy_eV_per_atom": -1.252, "energy_above_hull_meV_per_atom": 0, "band_gap_eV": 0.59, "gap_is_direct": false, "least_direct_gap_eV": 0.68, "density_g_per_cm3": 3.92, "volume_Å3_per_atom": 14.38, "magnetic_order": "ferromagnetic", "kind_of_order_is_decided_in_this_method": true, "net_moment_μB_per_formula_unit": 2.0, "dimensions_of_bonding": 3, "is_polar": false, "nearest_neighbours_Å": {"Se–O": 1.71, "Cr–O": 1.89}, "neighbours": {"Cr": "6 O (4 at 1.89 and 2 at 1.95 Å) [CrO₆ octahedron]", "Se": "3 O (1 at 1.71 and 2 at 1.72 Å) [SeO₃ trigonal pyramid]", "O1": "1 Se at 1.72 Å and 1 Cr at 1.89 Å (Se–O–Cr 122°)", "O2": "1 Se at 1.72 Å and 1 Cr at 1.89 Å (Se–O–Cr 121°)", "O3": "1 Se at 1.71 Å and 1 Cr at 1.95 Å (Se–O–Cr 124°)"}, "lowest_mixture_of_other_formulas": [{"formula": "Cr2(Se2O5)(SeO3)2", "space_group": "P2_1", "share_of_atoms": 0.944, "formation_energy_eV_per_atom": -1.319, "structure_is_by_analogy": true}, {"formula": "O2", "share_of_atoms": 0.056}], "energy_above_that_mixture_meV_per_atom": -6}, "structure": {"cell": {"a": 5.13, "b": 6.894, "c": 8.921, "beta": 124.87}, "sites": [["Cr", "2a", 0, 0, 0], ["Se", "4e", 0.3106, 0.1722, 0.8003], ["O", "4e", 0.1909, 0.0906, 0.2414], ["O", "4e", 0.2882, 0.7107, 0.5907], ["O", "4e", 0.2967, 0.1623, 0.9867]], "relaxed_in": "r²SCAN+U (U = 1 eV on Cr)", "before_relaxation": {"source": "a guess, made by putting other elements into another crystal's structure, and relaxing or resizing it with learned potentials", "space_group": "P2_1/c", "cell": {"a": 5.116, "b": 6.827, "c": 8.956, "beta": 124.4}, "sites": [["Cr", "2a", 0, 0, 0], ["Se", "4e", 0.3112, 0.1686, 0.8004], ["O", "4e", 0.1816, 0.0937, 0.2384], ["O", "4e", 0.2898, 0.7115, 0.5946], ["O", "4e", 0.3006, 0.1617, 0.9884]]}}, "notes_on_the_results": {"notes": ["Through its 6 O, Cr shares corners with 6 Se. Through its 3 O, Se shares corners with 3 Cr.", "The relaxed crystal is itself among the listed phases, one built by analogy with a form of MnSe₂O₆.", "Occupations of the d shells' natural orbitals, out of 1 for each spin, with U = 1 eV on Cr: Cr, majority 0.97 × 2, 0.42, 0.39, 0.35 and minority 0.32, 0.30, 0.20, 0.13, 0.11.", "The electrons with a U may settle in several states, and this is the lowest that a search found in this cell.", "The band gap is indirect, from a point near k = (0.21, 0, −0.21) to the zone-boundary point k = (0.5, 0, 0). Both edges of the gap belong to the majority spin. The least direct gap within one spin lies at a point near k = (0.27, 0, −0.52). Here k is in the reciprocal axes of the conventional cell.", "In our tests on oxides of tetravalent or pentavalent Cr, so narrow a gap in r²SCAN with a U was typically a quarter of HSE06's. So it may be several times too narrow, though the only one that we could set against measurement was too wide."]}, "run_times": {"relaxation_and_ground_state": ["The learned potential PET-OMat, first guess at the structure, which DFT may not use (18 atoms): 15 s on 4 vCPUs (AMD EPYC).", "r²SCAN+U single point, 12 runs (18 atoms): from 12 s (48 k-points, light settings) to 30 s (40 k-points, spin-polarised) on 4 vCPUs (AMD EPYC), summing to 4.3 min.", "r²SCAN+U single point, 15 runs (spin-polarised): from 10 s (18 atoms, 48 k-points, light settings) to 1.9 min (72 atoms, 40 k-points) on 16 vCPUs (AMD EPYC), summing to 6.5 min.", "r²SCAN+U search for the lowest filling of the orbitals, 2 runs (18 atoms, 12 k-points, spin-polarised, light settings): 15 to 64 s each on 4 vCPUs (AMD EPYC).", "r²SCAN+U relaxation (18 atoms, 72 k-points, spin-polarised, 10 steps): 34 s on 16 vCPUs (AMD EPYC).", "r²SCAN+U single point with band energies, 3 runs (18 atoms, 160 k-points, spin-polarised): from 22 s (bands at 22 k-points) to 30 s (bands at 166 k-points) on 16 vCPUs (AMD EPYC), summing to 77 s.", "Together these used 2.6 vCPU-hours."]}}